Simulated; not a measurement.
{"formula": "Dy2HfS5", "space_group": "Pnma", "property": "effective masses", "method": {"name": "r²SCAN without spin–orbit coupling or phonons, as the bare bands' conductivity masses, averaged over each edge's carriers at 300 K", "program": "Our DFT code and BoltzTraP2 26.3.1", "known_error": "We have no test with 4f electrons in the core, and in our tests against HSE06 with spin–orbit coupling, r²SCAN's mean masses were 8% off for the electrons of 12 semiconductors and 13% off for the holes of nine, which were mostly too light."}, "notes": ["A carrier's mass is the harmonic mean over directions.", "The distance to the next band is the least at one k-point, among the states within 0.1 eV of the edge.", "Real 4f levels, which are left out, can lie within the gap, and then take the place of a band edge.", "The remaining notes are on the crystal's structure and ground state.", "Dy is calculated as trivalent, with its 4f electrons held in the core, so their moment and levels are left out. Its PAW file is pslibrary's, regenerated with an added f projector that was set by agreement with VASP.", "The gap in r²SCAN is typically 20 to 30% too narrow, by our tests.", "The ground state's values with spin–orbit coupling are our DFT code's without it, plus the changes that VASP finds in r²SCAN, since our DFT code can't add it with our PAW files that hold 4f electrons in the core."], "values": {"electron_mass_mₑ": 0.71, "electron_masses_by_direction_mₑ": {"along b": 0.48, "along c": 0.82, "along a": 1.1}, "electron_density_of_states_mass_mₑ": 0.72, "effective_density_of_conduction_states_at_300_K_per_cm3": 1.5e+19, "conduction_bottom_at": "Γ", "distance_to_the_next_conduction_band_eV": 0.4, "hole_mass_mₑ": 0.71, "hole_masses_by_direction_mₑ": {"along c": 0.52, "along b": 0.79, "along a": 0.99}, "hole_density_of_states_mass_mₑ": 0.68, "effective_density_of_valence_states_at_300_K_per_cm3": 1.4e+19, "valence_top_at": "Γ", "distance_to_the_next_valence_band_eV": 0.12}, "structure": {"cell": {"a": 11.524, "b": 7.719, "c": 7.243}, "sites": [["Dy", "8d", 0.1787, 0.0026, 0.0218], ["Hf", "4c", 0.4946, 0.25, 0.0751], ["S", "4c", 0.2073, 0.25, 0.3105], ["S", "4c", 0.3188, 0.25, 0.8324], ["S", "4c", 0.4966, 0.25, 0.4473], ["S", "8d", 0.0936, 0.0358, 0.6605]], "relaxed_in": "r²SCAN", "starting_structure": "a calculated one from the Materials Project"}, "ground_state": {"method": "r²SCAN", "program": "our DFT code", "energy_above_hull_meV_per_atom": 5, "magnetic_order_without_4f_moments": "none"}, "run_times": {"this_property": ["Our DFT code, r²SCAN single point with band energies, 6 runs (32 atoms, 18 k-points): from 16 s (bands at 24 k-points) to 79 s (bands at 320 k-points) on 16 vCPUs (AMD EPYC), summing to 5.2 min.", "BoltzTraP2, band interpolation and Boltzmann transport (32 atoms, 6 bands, 470 irreducible k-points): 7 s on 4 vCPUs (Intel Xeon).", "Together these used 84 vCPU-minutes."]}}